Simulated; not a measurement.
{"material": "amorphous Fe₇₄Si₁₃B₉Zr₂Co₁Cu₁", "nominal_atomic_percent": {"B": 9.0, "Co": 1.0, "Cu": 1.0, "Fe": 74.0, "Si": 13.0, "Zr": 2.0}, "how_its_cells_were_made": "The learned potential PET-OMat-S 1.0 cooled 4 melts of about 100 atoms (starting temperature 2500 to 2800 K) at 69 to 77 K/ps, with its pressure corrected to DFT's, to 45% of their starting temperature, and then to 300 K in a few ps. VASP, in r²SCAN at one k-point, with collinear spin from a ferromagnetic start, then relaxed each glass's atoms and volume at 0 K. So fast a quench leaves more disorder than a real glass has, and the composition may really crystallise or unmix.", "cell": "Number 2 of 4. One cell's values scatter about the glass's.", "atoms_in_the_cell": {"B": 10, "Co": 1, "Cu": 1, "Fe": 75, "Si": 13, "Zr": 2}, "structure": {"method": "A learned potential's quench, relaxed in r²SCAN by VASP.", "cubic_cell_side_angstrom": 10.537, "positions_angstrom": {"B": [[7.99, 6.45, 4.03], [1.95, 1.27, 7.0], [8.42, 1.49, 7.52], [2.36, 5.28, 2.8], [1.21, 8.52, 3.23], [8.06, 3.84, 10.21], [6.57, 2.22, 4.51], [6.08, 10.47, 7.69], [6.51, 8.69, 2.03], [5.49, 4.55, 2.27]], "Co": [[4.76, 5.18, 6.62]], "Cu": [[5.63, 9.72, 10.39]], "Fe": [[9.85, 9.16, 2.44], [5.64, 2.52, 2.59], [3.32, 1.57, 2.65], [2.27, 3.62, 4.21], [1.8, 8.0, 5.23], [1.2, 0.03, 1.87], [7.67, 0.41, 9.08], [2.8, 3.16, 6.76], [2.92, 3.66, 9.81], [3.02, 9.74, 3.24], [6.76, 5.5, 9.14], [9.54, 3.05, 1.22], [7.34, 1.82, 0.63], [9.27, 4.95, 8.42], [9.61, 0.44, 0.6], [6.51, 7.34, 0.35], [9.44, 2.18, 9.4], [7.3, 2.96, 8.58], [4.73, 3.07, 5.23], [9.17, 5.23, 2.85], [9.1, 3.16, 6.73], [1.92, 9.83, 7.26], [8.35, 7.34, 1.98], [2.98, 1.46, 8.85], [6.51, 1.7, 6.59], [4.17, 7.36, 5.26], [4.98, 3.27, 7.95], [0.43, 6.81, 2.17], [4.26, 0.94, 6.85], [5.94, 9.16, 6.07], [0.34, 6.44, 6.41], [5.69, 3.68, 10.52], [6.94, 4.36, 4.09], [9.66, 1.01, 3.08], [0.76, 5.59, 4.14], [2.65, 5.5, 5.71], [8.94, 5.18, 5.39], [4.38, 7.64, 9.69], [1.7, 5.08, 8.07], [7.34, 4.68, 1.42], [7.45, 0.03, 2.76], [5.2, 0.13, 1.96], [8.47, 1.51, 5.16], [4.44, 8.23, 1.48], [3.25, 10.32, 0.28], [2.71, 7.27, 7.56], [2.96, 7.17, 3.17], [3.54, 3.9, 1.79], [0.83, 2.7, 8.09], [9.86, 7.57, 4.34], [6.08, 6.59, 2.79], [5.19, 8.83, 3.69], [10.39, 8.29, 0.27], [10.25, 0.62, 7.26], [1.47, 2.08, 0.47], [9.46, 9.34, 8.8], [9.99, 3.38, 4.05], [0.97, 0.2, 9.49], [6.75, 8.65, 8.61], [0.81, 10.15, 4.53], [4.78, 5.77, 0.76], [2.81, 1.23, 4.93], [0.92, 4.24, 1.88], [7.4, 8.4, 4.08], [4.29, 5.15, 3.83], [4.2, 9.48, 8.19], [0.23, 7.14, 8.65], [6.3, 6.34, 5.27], [5.4, 1.23, 9.2], [8.02, 10.09, 6.76], [7.94, 9.33, 0.52], [5.18, 0.64, 4.43], [2.0, 8.51, 1.24], [0.64, 1.9, 5.5], [9.46, 5.51, 0.39]], "Si": [[4.17, 5.39, 8.89], [0.49, 4.03, 9.99], [10.43, 8.81, 6.55], [3.6, 9.58, 5.6], [1.11, 2.06, 2.99], [7.06, 4.47, 6.77], [9.02, 9.85, 4.64], [8.53, 7.27, 9.65], [5.27, 7.28, 7.45], [2.09, 8.63, 9.39], [0.62, 4.16, 6.09], [4.15, 1.96, 0.53], [7.95, 2.59, 2.91]], "Zr": [[2.14, 6.16, 0.17], [8.19, 7.27, 6.88]]}}, "density": {"method": "The volume that VASP's r²SCAN gave after the learned potential's quench.", "known_error": "Against 31 measured amorphous metals it was 3% high on average, and its root-mean-square error in a change was 9%.", "g_per_cm3": 7.05}}